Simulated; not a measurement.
{"formula": "CaSO4", "space_group": "P6_422", "property": "Raman spectrum", "method": {"name": "harmonic modes at Γ, from force constants, Born charges and Raman tensors by perturbation theory in r²SCAN, with Placzek's formula for a powder's areas at 532 nm and 300 K, off resonance", "program": "The DFT code, with our own scripts for the modes, their symmetries and their areas", "known_error": "In our tests on 40 insulators, half of 110 measured Raman lines were met within 1.4%, and nine in ten within 7%; the line of largest area was the one that is measured strongest in 8 of 10 crystals (whose spectra we took from memory), and no efficiency was set against a measured one."}, "notes": ["Strongest means of largest area. Widths aren't calculated, and a narrow line may stand taller.", "Only a few kinds of bond are examined in naming a mode's motion, so it may also stretch others.", "Stability away from Γ wasn't calculated.", "The remaining notes are on the crystal's structure and ground state.", "A real form can lie above another if it is made at high pressure or temperature. DFT can also misrank two forms, as r²SCAN puts rutile above anatase, and hcp Co above bcc.", "The gap in r²SCAN is typically 20 to 30% too narrow, by our tests."], "values": {"lines_allowed_by_symmetry": 20, "strongest_line_cm-1": 1020, "strongest_line_percent_of_area": 49, "strongest_line_efficiency_1e-9_per_cm_per_sr": 68, "total_efficiency_1e-9_per_cm_per_sr": 140, "lines": [{"frequency_cm-1": 123, "symmetry": "E1", "area_percent_of_strongest": 10, "kinetic_energy_and_motion": "O 49%, Ca 29%, S 22%"}, {"frequency_cm-1": 142, "symmetry": "E2", "area_percent_of_strongest": "<1", "kinetic_energy_and_motion": "Ca 44%, O 38%, S 18%"}, {"frequency_cm-1": 151, "symmetry": "E1", "area_percent_of_strongest": 3, "kinetic_energy_and_motion": "O 98%; turns SO₄ groups"}, {"frequency_cm-1": 169, "symmetry": "E1", "area_percent_of_strongest": "<1", "kinetic_energy_and_motion": "O 70%, Ca 21%"}, {"frequency_cm-1": 177, "symmetry": "E2", "area_percent_of_strongest": 1, "kinetic_energy_and_motion": "O 89%; turns SO₄ groups"}, {"frequency_cm-1": 216, "symmetry": "E2", "area_percent_of_strongest": "<1", "kinetic_energy_and_motion": "Ca 45%, O 43%"}, {"frequency_cm-1": 226, "symmetry": "E1", "area_percent_of_strongest": 3, "kinetic_energy_and_motion": "Ca 59%, O 35%"}, {"frequency_cm-1": 256, "symmetry": "E1", "area_percent_of_strongest": "<1", "kinetic_energy_and_motion": "Ca 58%, O 34%"}, {"frequency_cm-1": 415, "symmetry": "E2", "area_percent_of_strongest": 7, "kinetic_energy_and_motion": "O 100%; bends SO₄ groups"}, {"frequency_cm-1": 445, "symmetry": "A1", "area_percent_of_strongest": "<1", "kinetic_energy_and_motion": "O 100%; bends SO₄ groups"}, {"frequency_cm-1": 480, "symmetry": "A1", "area_percent_of_strongest": 23, "kinetic_energy_and_motion": "O 100%; bends SO₄ groups"}, {"frequency_cm-1": 499, "symmetry": "E2", "area_percent_of_strongest": 1, "kinetic_energy_and_motion": "O 100%; bends SO₄ groups"}, {"frequency_cm-1": 580, "symmetry": "E1", "area_percent_of_strongest": 1, "kinetic_energy_and_motion": "O 77%, S 23%; bends SO₄ groups"}, {"frequency_cm-1": 622, "symmetry": "E1", "area_percent_of_strongest": 13, "kinetic_energy_and_motion": "O 77%, S 21%; bends SO₄ groups"}, {"frequency_cm-1": 666, "symmetry": "E2", "area_percent_of_strongest": 5, "kinetic_energy_and_motion": "O 74%, S 25%; bends SO₄ groups"}, {"frequency_cm-1": 1012, "symmetry": "E2", "area_percent_of_strongest": 3, "kinetic_energy_and_motion": "O 100%; stretches S–O symmetrically"}, {"frequency_cm-1": 1020, "symmetry": "A1", "area_percent_of_strongest": 100, "kinetic_energy_and_motion": "O 100%; stretches S–O symmetrically"}, {"frequency_cm-1": 1101, "symmetry": "E1", "area_percent_of_strongest": "<1", "kinetic_energy_and_motion": "O 56%, S 44%; stretches S–O antisymmetrically"}, {"frequency_cm-1": 1147, "symmetry": "E1", "area_percent_of_strongest": 8, "kinetic_energy_and_motion": "O 57%, S 43%; stretches S–O antisymmetrically"}, {"frequency_cm-1": 1172, "symmetry": "E2", "area_percent_of_strongest": 22, "kinetic_energy_and_motion": "O 56%, S 43%; stretches S–O antisymmetrically"}], "optical_modes_by_where_symmetry_allows_them": {"Raman": "3A1 + 8E2", "infrared": "4A2", "Raman and infrared": "9E1", "neither Raman nor infrared": "5B1 + 5B2"}, "mean_electronic_permittivity": 2.34}, "measured": ["Measured on CaSO4 (anhydrite, Cmcm): electronic permittivity 2.5 (polycrystal, optical frequencies).", "Measured on CaSO4 (anhydrite, Cmcm): electronic permittivity 2.5 (polycrystal, at optical frequencies)."], "structure": {"cell": {"a": 6.987, "c": 6.28}, "sites": [["Ca", "3c", 0.5, 0, 0], ["S", "3d", 0.5, 0, 0.5], ["O", "12k", 0.1363, 0.4472, 0.6917]], "relaxed_in": "r²SCAN", "starting_structure": "a measured one from the Crystallography Open Database"}, "ground_state": {"method": "r²SCAN", "program": "dft", "energy_above_hull_meV_per_atom": 13, "magnetic_order": "none"}, "notes_on_the_results": {"notes": ["In the vibration at 1020 cm⁻¹, with the largest move of an atom taken as 0.1 Å, the first-order changes of length include +0.10 Å for S–O (1.48 Å long) and −0.08 to −0.01 Å for Ca–O (2.38 to 2.54 Å long, and changing most at 2.38).", "Polar modes are given at their transverse frequencies, with only the Raman area that is scattered within about 15 cm⁻¹ of those. Their longitudinal and oblique waves scatter at other frequencies, up to 1231 cm⁻¹, and are left out of the lines, the total and the shares.", "The remaining notes are on the crystal's structure and ground state.", "The crystal's relaxation began in space group C222 with 18 atoms in the primitive cell, and ended within 0.03 Å of the higher symmetry of space group P6_422.", "The crystal lies 13 meV per atom above another structure of this formula, a measured one (COD 9017811) in space group Cmcm."]}, "run_times": {"this_property": ["r²SCAN DFPT Γ-point phonons, permittivity and Born charges with their ground state (18 atoms, 4×4×4 k-mesh, further k-points of its own for the field's response): 41 s on 16 vCPUs (AMD EPYC).", "r²SCAN DFPT Raman tensors and χ⁽²⁾ with their ground state (18 atoms, 3×3×3 k-mesh, further k-points of its own for the field's response): 32 s on 16 vCPUs (AMD EPYC).", "Together these used 19 vCPU-minutes."]}}